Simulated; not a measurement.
{"formula": "Ba3MoN4", "space_group": "Pbca", "property": "refractive index and optical absorption", "method": {"name": "r²SCAN by independent particles, moved to HSE06's gap, without excitons, local fields, phonons or spin–orbit coupling", "program": "dft", "known_error": "In our tests on 54 crystals with direct gaps over 1.2 eV, it missed the refractive index measured below the gap by 3% on average, while Abbe numbers were about a quarter too high, and absorption near the edge was often only half the measured."}, "notes": ["The onsets share the error of HSE06's gap. In our tests on 150 semiconductors to which it gave 1 to 4 eV, HSE06 missed the measured gap by 0.3 eV on average, and was up to about 1 eV too narrow in ionic ones.", "Coordinates of k are in the reciprocal axes of the conventional cell.", "The remaining notes are on the crystal's structure and ground state.", "The gap in r²SCAN is typically 20 to 30% too narrow, by our tests."], "structure": {"cell": {"a": 10.399, "b": 12.175, "c": 10.877}, "sites": [["Ba", "8c", 0.0313, 0.1054, 0.1256], ["Ba", "8c", 0.1252, 0.643, 0.0287], ["Ba", "8c", 0.1997, 0.1192, 0.7213], ["Mo", "8c", 0.198, 0.114, 0.4041], ["N", "8c", 0.0728, 0.0162, 0.3477], ["N", "8c", 0.1209, 0.2186, 0.5036], ["N", "8c", 0.1895, 0.5366, 0.5059], ["N", "8c", 0.2113, 0.6774, 0.273]], "relaxed_in": "r²SCAN", "starting_structure": "a calculated one from the Materials Project"}, "values": {"refractive_index_at_long_wavelengths": 2.34, "electronic_permittivity": 5.49, "refractive_index_at_589_nm": 2.49, "refractive_index_at_589_nm_by_polarisation": {"along a": 2.46, "along b": 2.49, "along c": 2.53}, "birefringence_at_long_wavelengths": 0.055, "birefringence_at_589_nm": 0.067, "abbe_number": 11, "onset_of_direct_absorption_at_1_per_μm_eV": 2.92, "onset_above_band_gap_eV": 0.12, "onset_of_direct_absorption_at_10_per_μm_eV": 3.26, "direct_absorption_at_589_nm_per_μm": 0, "efficiency_of_an_ideal_solar_cell_0.5_μm_thick_by_direct_absorption_percent": 5.6}, "ground_state": {"method": "r²SCAN", "program": "dft", "energy_above_hull_meV_per_atom": 0, "magnetic_order": "none"}, "notes_on_the_results": {"notes": ["Every transition is moved up by 0.66 eV, which makes the least direct gap 2.80 eV, as in HSE06. That is also its band gap.", "The transition across r²SCAN's least direct gap, at a point near k = (0, 0.17, 0), is weak: its Kane energy 2|p|²/m is 0.01 eV, as a mean over polarisations (0.02 along a, 0.03 along b and 0.00 along c). That is summed over the 2 transitions within about 0.03 eV of the lowest. The first transition at that point whose mean Kane energy is 1 eV or more lies 1.45 eV higher.", "The polarisations' onsets lie close together: their spread, from where one reaches 1 per μm to where all do, is 0.07 eV.", "Up to 10 eV, the mean ε₂, smoothed by 0.1 eV, has a peak of 6.4 at 6.0 eV.", "Sunlight (AM1.5G) offers 3.1 mA/cm² above the band gap of 2.80 eV, of which a film 500 nm thick on a mirror, with no reflection at its front, absorbs 2.4. With only the radiative loss of a perfect absorber with that gap, a film's efficiency would be 5.6%."]}, "run_times": {"this_property": ["HSE06 single point with band energies (64 atoms, 4 k-points, bands at 7 k-points): 3.9 min on 32 vCPUs (AMD EPYC).", "r²SCAN single point with independent-particle optics (64 atoms, 3×3×3 k-mesh, 418 empty bands, k·p interpolation between the k-points): 26 min on 32 vCPUs (AMD EPYC).", "r²SCAN single point with independent-particle optics (64 atoms, 3×3×3 k-mesh, 1 k-point for the optics, 263 empty bands): 87 s on 16 vCPUs (AMD EPYC).", "Together these used 16 vCPU-hours."]}}